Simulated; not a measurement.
{"material": "amorphous SiO₂/largely crystalline HfO₂ with an oxide layer of Ca, at 3.6×10¹⁴ cations/cm²", "family": "thinner and thicker dipole layers between amorphous silica and largely crystalline hafnia", "design": {"dopant": "Ca", "codopant": null, "share": 50, "cations": 4}, "added_cations_1e14_per_cm2": {"Ca": 3.63}, "method": "Learned potentials made this structure. NEP89 quenched the two films, and PET-MAD relaxed them, and then, with every mass set to 25 u, melted the middle of the stack at 5000 K, held it at 3200 K for 4.5 ps, cooled it to 1400 K in 9 ps and then to 100 K, and relaxed it. r²SCAN at 500 eV (PAW, Γ point, dipole correction) then relaxed it for up to 12 steps, towards 0.12 eV/Å. Atoms tagged 0 stayed where the potentials put them, and those tagged 2 moved as one body. The undoped stacks' and crystalline oxides' values were calculated beforehand in the DFT code, with the same PAW files. A threshold shift is the vacuum step of a blank, which is the same stack with a layer of HfO₂, less this stack's. The blank's layer has as many cations as this one. What HSE06 adds to the blank is taken from a blank with eight. No cell was tested for whether bonds still join the silica to the hafnia.", "check_against_measurements": "At this dose the method failed its check. With La, Al and Y, mean shifts from the blank were 0.165 V off, where predicting no shift gives 0.166, though the three came out in the measured order. From the stack with no layer, which wasn't the check's zero, they were 0.05 V off. The measured values were interpolated or scaled from other doses, and the other elements and quantities are unchecked at this one. No measured shift was compared for Ca.", "limits": "There is no silicon channel, gate metal or fixed charge, and the layer was put at the interface by hand. The potentials have no explicit long-range electrostatics. PET-MAD's energies favour large dipoles more than r²SCAN's do, so it probably exaggerates differences between layers. The slab's free faces can set its gap. The melt's height is fixed by an assumed volume for each oxide, which the added thickness mostly repeats.", "note": "This is one small glass. Its step scatters from glass to glass by 0.6 to 1.2 V, depending on the layer, so only the mean of many is a prediction. A state's shares are as the DFT code divides it among the atoms, and another division would give other shares.", "zero_of_the_shifts": "The blank only adds HfO₂ to HfO₂, which should shift nothing, yet its vacuum step lies 0.21 ± 0.05 V from that of the stack with no layer, for an unknown cause. So the zero of these shifts is unsure by about that much, and those from the blank were mostly more negative than the measured ones.", "threshold_shift_of_all_cells_V": {"mean": -0.455, "standard_error": 0.08, "cells": 128, "mean_from_the_stack_with_no_layer": -0.241}, "r2SCAN": {"vacuum_step_hafnia_less_silica_eV": -0.409, "slab_gap_eV": 4.235, "highest_filled_state_shares": {"O": 0.95, "Si": 0.0, "Hf": 0.05, "Ca": 0.0}, "lowest_empty_state_shares": {"O": 0.43, "Si": 0.04, "Hf": 0.34, "Ca": 0.2}, "threshold_shift_V": -0.814, "largest_force_left_eV_per_angstrom": 0.089, "dopants": {"Ca": {"effective_coordination_number": 4.32, "oxygen_bond_angstrom": 2.364, "share_of_its_oxygens_on_Si": 0.8, "share_of_its_oxygens_on_Hf": 0.47}}, "Si_O_Si_bridges": 43, "oxygens_on_one_Si": 10, "O_O_bonds": 0}, "structure_from_the_learned_potentials": {"cell_angstrom": [10.5, 10.5, 28.0], "elements": "O O Si O Si O Si O O O O Si O Si O O Si O O O O O O Si O O O O Si O O O Si Si Si O O Si O O Si O Si O O Si Si O O Si O Si Si O Si Si O O O O O O O O O O O Si O O Si Si Hf O O Hf O Hf Hf O O O O O O Hf O Hf O O O O O Hf Hf O Hf Hf O O Hf Hf O O Hf Hf Hf O O Hf O Hf O O O O O O Hf Hf O O O Hf O Hf O O O O O O O O O O O O Hf O O O Hf Hf Ca O Ca O O Ca Ca O", "tags": "11100011000100101010111111001111011110100100110001010000101110011011010122222211221222221121222212211121121121211122221212121121112111112112112111111111", "positions_angstrom": [[7.116, 2.853, 10.537], [1.42, 7.714, 14.223], [1.553, 5.712, 10.73], [10.055, 2.446, 9.232], [4.059, 4.326, 6.282], [10.076, 6.903, 8.074], [2.127, 6.42, 13.682], [8.116, 1.452, 12.595], [9.13, 8.247, 6.195], [6.52, 6.773, 8.037], [8.006, 0.011, 6.127], [5.183, 9.857, 10.986], [5.602, 4.932, 6.216], [1.937, 6.441, 5.974], [1.276, 7.145, 10.002], [5.473, 0.71, 6.865], [5.328, 6.755, 13.666], [7.048, 4.171, 8.269], [6.192, 6.654, 12.277], [9.766, 10.467, 7.98], [9.221, 0.436, 10.499], [5.448, 8.531, 10.077], [1.843, 1.929, 10.404], [3.246, 1.502, 9.731], [5.423, 4.94, 9.957], [8.775, 7.132, 12.69], [3.003, 5.303, 5.436], [2.064, 6.485, 7.6], [9.58, 0.988, 12.024], [5.57, 5.474, 14.585], [3.046, 5.197, 10.349], [3.727, 6.547, 13.224], [3.913, 1.186, 6.709], [7.728, 6.706, 11.607], [6.939, 4.304, 9.901], [6.363, 0.444, 10.859], [1.444, 5.881, 12.299], [9.46, 9.825, 6.49], [7.866, 5.257, 10.811], [7.665, 1.368, 8.322], [1.809, 9.397, 6.232], [7.844, 7.688, 10.255], [6.841, 5.403, 7.214], [6.835, 9.361, 8.241], [10.496, 0.008, 12.91], [0.491, 2.869, 10.458], [6.793, 7.977, 9.096], [0.389, 10.054, 5.706], [3.007, 0.001, 5.999], [5.63, 9.685, 14.175], [3.948, 2.685, 5.99], [4.018, 4.392, 9.347], [1.074, 7.456, 8.435], [0.328, 6.162, 5.669], [9.141, 1.09, 8.996], [9.542, 6.713, 6.547], [2.492, 2.585, 13.69], [3.537, 4.511, 7.763], [3.779, 0.203, 10.568], [5.674, 2.357, 12.701], [0.641, 4.462, 10.273], [3.166, 1.264, 8.154], [1.465, 8.93, 7.794], [2.001, 5.057, 14.647], [5.568, 8.094, 14.501], [2.218, 7.992, 5.47], [10.352, 2.438, 11.861], [6.79, 1.775, 11.702], [8.254, 5.712, 6.434], [4.145, 2.848, 9.884], [6.946, 0.243, 7.371], [2.614, 3.522, 14.985], [9.844, 8.765, 22.126], [2.84, 2.268, 20.558], [8.089, 4.672, 22.553], [8.093, 0.857, 21.038], [9.838, 2.27, 20.555], [4.591, 0.857, 21.041], [4.892, 5.099, 16.655], [8.058, 1.092, 18.856], [2.841, 7.515, 20.541], [1.092, 9.909, 22.558], [9.826, 1.048, 16.968], [8.095, 9.914, 22.559], [9.842, 4.988, 20.738], [6.343, 8.766, 22.13], [6.341, 10.242, 20.749], [1.094, 6.103, 21.021], [8.055, 3.629, 18.774], [6.61, 3.799, 16.688], [4.589, 9.913, 22.564], [1.09, 6.352, 18.819], [9.847, 7.516, 20.538], [2.843, 3.521, 22.139], [6.342, 3.524, 22.134], [8.09, 2.228, 22.51], [2.776, 2.45, 18.37], [9.84, 3.522, 22.137], [9.844, 10.242, 20.743], [8.147, 6.366, 18.911], [4.481, 10.266, 17.177], [8.146, 5.061, 17.346], [4.593, 2.226, 22.514], [4.471, 3.616, 18.104], [6.292, 7.747, 18.436], [1.092, 0.856, 21.037], [9.818, 2.474, 18.416], [9.764, 3.868, 16.888], [1.092, 7.467, 22.497], [9.834, 7.739, 18.381], [1.092, 4.666, 22.555], [1.001, 5.063, 17.19], [4.214, 3.592, 15.267], [6.301, 9.176, 16.964], [6.342, 4.989, 20.733], [8.095, 7.473, 22.492], [6.337, 2.268, 20.554], [2.844, 4.986, 20.741], [2.902, 7.574, 18.373], [8.093, 6.106, 21.019], [6.493, 6.349, 16.954], [4.594, 4.67, 22.555], [9.833, 6.337, 16.883], [2.842, 8.764, 22.129], [1.055, 1.11, 18.902], [8.045, 10.307, 17.215], [1.088, 2.223, 22.511], [2.946, 5.992, 16.962], [9.832, 9.095, 16.684], [6.333, 1.155, 16.948], [6.344, 7.519, 20.54], [7.059, 10.328, 14.485], [4.663, 6.362, 18.829], [4.947, 9.667, 12.599], [4.525, 8.86, 18.676], [1.1, 3.678, 18.704], [4.596, 7.472, 22.492], [8.135, 8.887, 18.642], [6.286, 2.52, 18.407], [2.842, 10.24, 20.745], [1.029, 8.862, 18.735], [4.561, 1.144, 18.862], [4.592, 6.105, 21.02], [1.054, 10.25, 17.341], [2.457, 0.447, 13.174], [2.755, 0.981, 16.991], [6.169, 2.097, 14.926], [1.952, 3.322, 16.448], [2.751, 9.004, 16.886], [4.361, 4.107, 12.747], [9.829, 8.509, 14.024], [4.494, 0.03, 15.006]]}, "structure_after_r2SCAN": {"cell_angstrom": [10.5, 10.5, 28.0], "elements": "O O Si O Si O Si O O O O Si O Si O O Si O O O O O O Si O O O O Si O O O Si Si Si O O Si O O Si O Si O O Si Si O O Si O Si Si O Si Si O O O O O O O O O O O Si O O Si Si Hf O O Hf O Hf Hf O O O O O O Hf O Hf O O O O O Hf Hf O Hf Hf O O Hf Hf O O Hf Hf Hf O O Hf O Hf O O O O O O Hf Hf O O O Hf O Hf O O O O O O O O O O O O Hf O O O Hf Hf Ca O Ca O O Ca Ca O", "tags": "11100011000100101010111111001111011110100100110001010000101110011011010122222211221222221121222212211121121121211122221212121121112111112112112111111111", "positions_angstrom": [[7.136, 2.824, 10.519], [1.387, 7.715, 14.087], [1.508, 5.696, 10.669], [10.055, 2.446, 9.232], [4.059, 4.326, 6.282], [10.076, 6.903, 8.074], [2.001, 6.363, 13.557], [8.0, 1.335, 12.561], [9.13, 8.247, 6.195], [6.52, 6.773, 8.037], [8.006, 0.011, 6.127], [5.173, 9.804, 10.879], [5.602, 4.932, 6.216], [1.937, 6.441, 5.974], [1.277, 7.156, 9.988], [5.473, 0.71, 6.865], [5.208, 6.564, 13.482], [7.048, 4.171, 8.269], [6.098, 6.596, 12.114], [9.766, 10.467, 7.98], [9.21, 0.413, 10.486], [5.401, 8.471, 9.978], [1.778, 1.853, 10.395], [3.196, 1.461, 9.745], [5.401, 4.873, 9.958], [8.665, 7.014, 12.696], [3.003, 5.303, 5.436], [2.064, 6.485, 7.6], [9.511, 0.958, 12.027], [5.441, 5.217, 14.295], [3.027, 5.21, 10.345], [3.59, 6.41, 13.068], [3.913, 1.186, 6.709], [7.662, 6.657, 11.559], [6.927, 4.27, 9.888], [6.336, 0.404, 10.678], [1.243, 5.898, 12.201], [9.46, 9.825, 6.49], [7.871, 5.242, 10.738], [7.665, 1.368, 8.322], [1.809, 9.397, 6.232], [7.836, 7.699, 10.261], [6.841, 5.403, 7.214], [6.835, 9.361, 8.241], [10.404, -0.024, 12.932], [0.464, 2.831, 10.481], [6.793, 7.977, 9.096], [0.389, 10.054, 5.706], [3.007, 0.001, 5.999], [5.573, 9.465, 14.074], [3.948, 2.685, 5.99], [3.984, 4.376, 9.35], [1.074, 7.456, 8.435], [0.328, 6.162, 5.669], [9.141, 1.09, 8.996], [9.542, 6.713, 6.547], [2.295, 2.445, 13.412], [3.537, 4.511, 7.763], [3.765, 0.144, 10.513], [5.541, 2.222, 12.53], [0.658, 4.409, 10.213], [3.166, 1.264, 8.154], [1.465, 8.93, 7.794], [1.76, 4.939, 14.413], [5.41, 7.88, 14.365], [2.218, 7.992, 5.47], [10.24, 2.429, 11.854], [6.728, 1.691, 11.597], [8.254, 5.712, 6.434], [4.05, 2.84, 9.928], [6.946, 0.243, 7.371], [2.352, 3.395, 14.697], [9.523, 8.505, 21.775], [2.52, 2.008, 20.206], [7.769, 4.412, 22.201], [7.772, 0.598, 20.686], [9.518, 2.01, 20.203], [4.271, 0.598, 20.689], [4.584, 4.91, 16.459], [7.74, 0.865, 18.486], [2.52, 7.255, 20.189], [0.772, 9.65, 22.207], [9.517, 0.816, 16.616], [7.775, 9.654, 22.207], [9.522, 4.728, 20.387], [6.022, 8.506, 21.779], [6.02, 9.982, 20.397], [0.773, 5.843, 20.669], [7.76, 3.411, 18.45], [6.29, 3.589, 16.417], [4.268, 9.653, 22.212], [0.763, 6.11, 18.483], [9.527, 7.256, 20.187], [2.522, 3.261, 21.787], [6.021, 3.264, 21.782], [7.769, 1.968, 22.158], [2.445, 2.211, 18.016], [9.52, 3.262, 21.785], [9.523, 9.982, 20.391], [7.855, 6.134, 18.569], [4.171, 10.035, 16.922], [7.849, 4.837, 17.012], [4.273, 1.966, 22.163], [4.15, 3.372, 17.816], [6.0, 7.528, 18.109], [0.772, 0.597, 20.685], [9.493, 2.228, 18.072], [9.455, 3.629, 16.555], [0.771, 7.207, 22.145], [9.524, 7.506, 18.032], [0.772, 4.406, 22.203], [0.679, 4.831, 16.87], [3.938, 3.466, 15.015], [5.936, 8.964, 16.683], [6.022, 4.729, 20.381], [7.774, 7.213, 22.14], [6.017, 2.008, 20.202], [2.523, 4.726, 20.389], [2.577, 7.351, 18.045], [7.772, 5.846, 20.667], [6.208, 6.145, 16.637], [4.273, 4.41, 22.203], [9.532, 6.112, 16.528], [2.521, 8.504, 21.777], [0.757, 0.867, 18.542], [7.715, 10.09, 16.763], [0.767, 1.963, 22.16], [2.63, 5.789, 16.656], [9.58, 8.857, 16.309], [5.997, 0.95, 16.652], [6.023, 7.259, 20.188], [7.012, 10.056, 14.536], [4.37, 6.092, 18.455], [5.101, 9.529, 12.469], [4.203, 8.6, 18.395], [0.785, 3.435, 18.371], [4.275, 7.212, 22.14], [7.841, 8.653, 18.214], [5.997, 2.293, 18.108], [2.521, 9.98, 20.393], [0.721, 8.619, 18.391], [4.207, 0.897, 18.527], [4.272, 5.845, 20.668], [0.742, 10.015, 17.004], [2.298, 0.206, 13.472], [2.425, 0.762, 16.561], [5.9, 2.023, 14.729], [1.649, 3.112, 16.12], [2.466, 8.792, 16.576], [4.181, 3.942, 12.541], [9.728, 8.404, 13.941], [4.345, -0.172, 14.751]]}, "run_times": ["melt and quench of 2 cells with the learned potential PET-MAD, 64 runs (152 atoms): 1,801 to 5,402 s each on 4 vCPUs (AMD EPYC, Intel Xeon).", "r²SCAN relaxation, 128 runs (152 atoms): 85 to 883 s each on 16 vCPUs (AMD EPYC, Intel Xeon).", "HSE06 single point, 4 runs (152 atoms): 352 to 643 s each on 16 vCPUs (AMD EPYC, Intel Xeon)."]}